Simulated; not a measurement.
{"formula": "CsCuZrS3", "space_group": "Cmcm", "property": "formation and cohesive energy", "units": {"formation energy": "eV per atom", "cohesive energy": "eV per atom"}, "notes": ["These energies are for 0 K, without zero-point motion, and without spin–orbit coupling unless their method names it.", "The starting structure is a calculated one from the Alexandria database, with 12 atoms in the primitive cell.", "A method without structure_from relaxed the crystal itself. Its time sums all of its runs on this crystal, with any search of magnetic orders. A method with structure_from starts from that ground state, whose runs its time leaves out, and so does one with relaxed_again_from, which then relaxes the crystal by its own method. Runs on elements and free atoms, which many crystals share, are mostly left out too. Machines differ, so like runs' times can differ severalfold. K-points are counted before symmetry."], "calculated": {"the local density approximation": [{"method": "LDA", "program": "our DFT code", "notes": ["Its PAW files were made for PBE, and in tests two programs' LDA formation energies typically differed by 0.01 eV per atom, and by 0.02 in oxides."], "values": {"formation energy": -1.393}, "vCPU_hours": 0.12, "longest_run": "Our DFT code, LDA relaxation (12 atoms, 81 k-points, 5 steps): 16 s on 4 vCPUs (Intel Xeon)"}], "GGAs": [{"method": "BLYP", "program": "our DFT code", "values": {"formation energy": -1.33}, "vCPU_hours": 0.14, "longest_run": "Our DFT code, BLYP single point (12 atoms, 48 k-points, spin-polarised): 21 s on 4 vCPUs (Intel Xeon)"}, {"method": "PBE", "program": "VASP 6.6.1", "values": {"formation energy": -1.294}}, {"method": "PBE", "program": "our DFT code", "values": {"formation energy": -1.297}, "vCPU_hours": 0.099, "longest_run": "Our DFT code, PBE single point (12 atoms, 48 k-points, spin-polarised): 21 s on 4 vCPUs (Intel Xeon)"}, {"method": "PBEsol", "program": "our DFT code", "values": {"formation energy": -1.345}, "vCPU_hours": 0.13, "longest_run": "Our DFT code, PBEsol relaxation (12 atoms, 81 k-points, 6 steps): 21 s on 4 vCPUs (Intel Xeon)"}, {"method": "PBEsol", "program": "VASP 6.6.1", "values": {"formation energy": -1.343}}, {"method": "revPBE", "program": "our DFT code", "values": {"formation energy": -1.229}, "vCPU_hours": 0.14, "longest_run": "Our DFT code, revPBE single point (12 atoms, 48 k-points, spin-polarised): 20 s on 4 vCPUs (Intel Xeon)"}, {"method": "RPBE", "program": "our DFT code", "values": {"formation energy": -1.22}, "vCPU_hours": 0.16, "longest_run": "Our DFT code, RPBE single point (12 atoms, 48 k-points, spin-polarised): 20 s on 4 vCPUs (Intel Xeon)"}], "GGAs with dispersion forces": [{"method": "BEEF-vdW", "program": "VASP 6.6.1", "values": {"formation energy": -1.307}}, {"method": "optB86b-vdW", "program": "VASP 6.6.1", "values": {"formation energy": -1.394}}, {"method": "optB88-vdW", "program": "VASP 6.6.1", "values": {"formation energy": -1.427}}, {"method": "PBE+D3", "program": "our DFT code", "values": {"formation energy": -1.335}, "vCPU_hours": 0.15, "longest_run": "Our DFT code, PBE+D3 single point with band energies (12 atoms, 80 k-points, bands at 118 k-points): 19 s on 16 vCPUs (Intel Xeon)"}, {"method": "rev-vdW-DF2", "program": "VASP 6.6.1", "values": {"formation energy": -1.384}}, {"method": "revPBE+D3", "program": "our DFT code", "values": {"formation energy": -1.314}, "vCPU_hours": 0.11, "longest_run": "Our DFT code, revPBE+D3 relaxation (12 atoms, 81 k-points, 6 steps): 21 s on 4 vCPUs (Intel Xeon)"}, {"method": "rVV10", "program": "VASP 6.6.1", "values": {"formation energy": -1.357}}, {"method": "vdW-DF-cx", "program": "VASP 6.6.1", "values": {"formation energy": -1.385}}, {"method": "vdW-DF2", "program": "VASP 6.6.1", "values": {"formation energy": -1.41}}, {"method": "vdW-DF3-opt2", "program": "VASP 6.6.1", "values": {"formation energy": -1.392}}], "meta-GGAs": [{"method": "LAK", "program": "VASP 6.6.1", "values": {"formation energy": -1.513}}, {"method": "MS2", "program": "VASP 6.6.1", "values": {"formation energy": -1.381}}, {"method": "revTPSS", "program": "VASP 6.6.1", "notes": ["In our tests this functional took one or more elements, which it isn't run on, to energies that seem too low by over 0.1 eV per atom. A compound could do the same."], "values": {"formation energy": -1.318}}, {"method": "r²SCAN", "program": "our DFT code", "values": {"formation energy": -1.503, "cohesive energy": 4.69}, "vCPU_hours": 0.2, "longest_run": "Our DFT code, r²SCAN single point (12 atoms, 160 k-points): 21 s on 4 vCPUs (Intel Xeon 6975P-C)", "notes_on_the_results": {"notes": ["Its formation energy is from bcc Cs (space group Im-3m), fcc Cu (space group Fm-3m), ω-Zr (space group P6/mmm, lower in r²SCAN than its usual form) and orthorhombic S₈ (space group Fddd)."]}}, {"method": "r²SCAN", "program": "VASP 6.6.1", "values": {"formation energy": -1.508, "cohesive energy": 4.68}, "notes_on_the_results": {"notes": ["Its formation energy is from bcc Cs (space group Im-3m), fcc Cu (space group Fm-3m), ω-Zr (space group P6/mmm, lower in r²SCAN than its usual form) and orthorhombic S₈ (space group Fddd)."]}}, {"method": "r²SCAN", "program": "ABINIT 10.8.3", "values": {"formation energy": -1.507}, "notes_on_the_results": {"notes": ["Its formation energy is from bcc Cs (space group Im-3m), fcc Cu (space group Fm-3m), ω-Zr (space group P6/mmm, lower in r²SCAN than its usual form) and orthorhombic S₈ (space group Fddd)."]}}, {"method": "r²SCAN+D3", "program": "our DFT code", "values": {"formation energy": -1.509}, "vCPU_hours": 0.2, "longest_run": "Our DFT code, r²SCAN+D3 relaxation (12 atoms, 81 k-points, 6 steps): 24 s on 16 vCPUs (Intel Xeon)"}, {"method": "r²SCAN+D4", "program": "our DFT code", "values": {"formation energy": -1.503}, "vCPU_hours": 0.19, "longest_run": "Our DFT code, r²SCAN+D4 single point (12 atoms, 144 k-points): 21 s on 4 vCPUs (Intel Xeon)"}, {"method": "r²SCAN+rVV10", "program": "our DFT code", "values": {"formation energy": -1.522, "cohesive energy": 4.88}, "vCPU_hours": 0.13, "longest_run": "Our DFT code, r²SCAN+rVV10 single point with band energies (12 atoms, 80 k-points, bands at 118 k-points): 31 s on 4 vCPUs (Intel Xeon 6975P-C)", "notes_on_the_results": {"notes": ["Its formation energy is from bcc Cs (space group Im-3m), fcc Cu (space group Fm-3m), ω-Zr (space group P6/mmm, lower in r²SCAN+rVV10 than its usual form) and orthorhombic S₈ (space group Fddd)."]}}, {"method": "r²SCAN-L", "program": "VASP 6.6.1", "notes": ["In our tests this functional took one or more elements, which it isn't run on, to energies that seem too low by over 0.1 eV per atom. A compound could do the same."], "values": {"formation energy": -1.454}}, {"method": "SCAN", "program": "VASP 6.6.1", "values": {"formation energy": -1.509}}], "hybrid functionals": [{"method": "B3LYP", "program": "our DFT code", "values": {"formation energy": -1.477}, "vCPU_hours": 2.6, "longest_run": "Our DFT code, B3LYP single point (12 atoms, 48 k-points, spin-polarised): 2.1 min on 16 vCPUs (AMD EPYC)"}, {"method": "HSE06", "program": "our DFT code", "values": {"formation energy": -1.447}, "vCPU_hours": 2.6, "longest_run": "Our DFT code, HSE06 single point (12 atoms, 48 k-points, spin-polarised): 3.7 min on 16 vCPUs (Intel Xeon)"}, {"method": "HSE06+D3", "program": "our DFT code", "values": {"formation energy": -1.498}, "vCPU_hours": 2.7, "longest_run": "Our DFT code, HSE06+D3 single point (12 atoms, 48 k-points, spin-polarised): 3.5 min on 16 vCPUs (Intel Xeon)"}, {"method": "HSEsol", "program": "our DFT code", "values": {"formation energy": -1.485}, "vCPU_hours": 6.5, "longest_run": "Our DFT code, HSEsol relaxation (12 atoms, 48 k-points, 5 steps): 12 min on 16 vCPUs (Intel Xeon)"}, {"method": "PBE0", "program": "our DFT code", "values": {"formation energy": -1.462}, "vCPU_hours": 2.9, "longest_run": "Our DFT code, PBE0 relaxation (12 atoms, 48 k-points, 4 steps): 2.4 min on 16 vCPUs (Intel Xeon)"}, {"method": "r²SCAN0", "program": "our DFT code", "values": {"formation energy": -1.593}, "vCPU_hours": 2.7, "longest_run": "Our DFT code, r²SCAN0 single point (12 atoms, 48 k-points, spin-polarised): 3.2 min on 16 vCPUs (Intel Xeon)"}, {"method": "r²SCANh", "program": "our DFT code", "values": {"formation energy": -1.541}, "vCPU_hours": 3.0, "longest_run": "Our DFT code, r²SCANh single point (12 atoms, 48 k-points, spin-polarised): 4.4 min on 16 vCPUs (Intel Xeon)"}]}, "without_a_value": [{"methods": ["AM05 in VASP"], "why": "It gave no result. The electrons did not reach self-consistency."}, {"methods": ["OFR2 in VASP"], "why": "Our set-up doesn't run it."}]}